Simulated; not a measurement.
{"formula": "Ca5Mo2N7", "space_group": "P-1", "property": "Seebeck coefficient against doping and temperature", "of": {"carriers": "holes"}, "method": {"name": "Boltzmann equation at a constant relaxation time, on r²SCAN's bands with spin–orbit coupling", "program": "The DFT code and BoltzTraP2 26.3.1", "known_error": "In our only tests with gaps over 1 eV in r²SCAN, on three oxides and TiCoSb, whose gaps reach 2.2 eV, it fell short of all 14 measured coefficients, typically by a third. Our checks add no k-points between the lines that a note describes, so a value can occasionally be off by several times what they show, above all where many bands cross near an edge, as in a supercell."}, "notes": ["Each mass is that of one parabolic band with as many holes and the same conductivity or Seebeck coefficient.", "The values without an axis are for grains of all orientations side by side. In so low a symmetry the axes are the conductivity's principal ones, which are found anew at each doping and temperature.", "While one sign of carrier conducts, the coefficient depends on how the relaxation time changes with energy, and not on its length. The second set of values has scattering in proportion to the density of states, which in doped crystals missed measurements by more, nearly always falling short, and sometimes had the wrong sign.", "The highest power factor is sought among the dopings of 10¹⁷ to 10²¹ per cm³ that give the coefficient the carriers' own sign, and leave the Fermi level within 0.5 eV of the gap.", "Doping only moves the Fermi level in the static crystal's bands, which is crude at 10²¹ per cm³. Phonon drag and polarons are left out, and whether the crystal can be so doped or so heated isn't calculated.", "The remaining notes are on the crystal's structure and ground state.", "The gap in r²SCAN is typically 20 to 30% too narrow, by our tests."], "caution": "Some of these results are doubtful; see the notes after them.", "structure": {"cell": {"a": 6.145, "b": 8.923, "c": 8.942, "alpha": 63.99, "beta": 84.44, "gamma": 88.69}, "sites": [["Ca", "2i", 0.0974, 0.2081, 0.4298], ["Ca", "2i", 0.2065, 0.4211, 0.6431], ["Ca", "2i", 0.2446, 0.0168, 0.043], ["Ca", "2i", 0.3291, 0.6003, 0.1837], ["Ca", "2i", 0.4027, 0.8483, 0.7467], ["Mo", "2i", 0.0846, 0.3509, 0.0253], ["Mo", "2i", 0.3756, 0.7874, 0.4211], ["N", "2i", 0.0129, 0.5497, 0.8165], ["N", "2i", 0.0916, 0.8197, 0.9591], ["N", "2i", 0.134, 0.6756, 0.4015], ["N", "2i", 0.2619, 0.9516, 0.4759], ["N", "2i", 0.3685, 0.291, 0.0296], ["N", "2i", 0.4569, 0.1226, 0.7834], ["N", "2i", 0.457, 0.3579, 0.4117]], "relaxed_in": "r²SCAN", "starting_structure": "a guess, made by putting other elements into another crystal's structure, and relaxing or resizing it with learned potentials"}, "values": {"net_doping_per_cm3": [1e+18, 1e+19, 1e+20, 1e+21], "seebeck_coefficient_microvolt_per_K": {"300 K": [675, 477, 278, 75], "600 K": [706, 507, 307, 94], "900 K": [690, 515, 316, 100]}, "seebeck_coefficient_with_scattering_by_density_of_states_microvolt_per_K": {"300 K": [667, 469, 271, 75], "600 K": [703, 504, 305, 92], "900 K": [682, 513, 314, 98]}, "seebeck_coefficient_by_axis_microvolt_per_K": {"best conducting": {"300 K": [684, 486, 287, 83], "600 K": [711, 513, 313, 98], "900 K": [703, 519, 319, 102]}, "second": {"300 K": [648, 450, 250, 45], "600 K": [685, 486, 287, 76], "900 K": [648, 501, 302, 89]}, "third": {"300 K": [696, 497, 297, 80], "600 K": [714, 515, 315, 98], "900 K": [685, 520, 320, 103]}}, "conductivity_over_relaxation_time_1e18_per_ohm_m_s": {"300 K": [0.0056, 0.056, 0.55, 4.4], "600 K": [0.004, 0.04, 0.39, 3.1], "900 K": [0.003, 0.029, 0.29, 2.3]}, "conductivity_over_relaxation_time_by_axis_1e18_per_ohm_m_s": {"best conducting": {"300 K": [0.011, 0.11, 1.1, 9.4], "600 K": [0.0082, 0.082, 0.81, 6.7], "900 K": [0.0063, 0.062, 0.61, 4.9]}, "second": {"300 K": [0.0045, 0.045, 0.43, 2.6], "600 K": [0.0026, 0.026, 0.25, 1.8], "900 K": [0.0018, 0.018, 0.17, 1.3]}, "third": {"300 K": [0.0013, 0.013, 0.13, 1.2], "600 K": [0.001, 0.01, 0.1, 0.84], "900 K": [0.0008, 0.0078, 0.077, 0.62]}}, "undoped_seebeck_coefficient_microvolt_per_K": {"900 K": -386}, "undoped_seebeck_coefficient_with_scattering_by_density_of_states_microvolt_per_K": {"900 K": -460}, "undoped_seebeck_coefficient_by_axis_microvolt_per_K": {"best conducting": {"900 K": -159}, "second": {"900 K": -646}, "third": {"900 K": -523}}, "undoped_conductivity_over_relaxation_time_1e18_per_ohm_m_s": {"900 K": 0.00071}, "undoped_conductivity_over_relaxation_time_by_axis_1e18_per_ohm_m_s": {"best conducting": {"900 K": 0.0011}, "second": {"900 K": 0.00081}, "third": {"900 K": 0.00024}}, "undoped_carriers_of_each_sign_per_cm3": {"900 K": 7.5e+16}, "fermi_level_below_the_valence_band_top_eV": {"300 K": [-0.16, -0.1, -0.03, 0.05], "600 K": [-0.35, -0.23, -0.11, 0.04], "900 K": [-0.56, -0.38, -0.2, 0.01]}, "conductivity_mass_in_electron_masses": {"300 K": [5.0, 5.0, 5.1, 6.4], "600 K": [7.1, 7.1, 7.3, 9.1], "900 K": [9.7, 9.7, 9.9, 12]}, "seebeck_mass_in_electron_masses": {"300 K": [4.1, 4.1, 4.0, 2.6], "600 K": [2.6, 2.6, 2.5, 1.7], "900 K": [1.8, 1.8, 1.8, 1.2]}, "highest_power_factor_over_relaxation_time_1e10_W_per_m_K2_s": {"300 K": 5.3, "600 K": 4.9, "900 K": 3.9}, "doping_at_that_power_factor_per_cm3": {"300 K": 3e+20, "600 K": 3e+20, "900 K": 4e+20}, "seebeck_coefficient_at_that_power_factor_microvolt_per_K": {"300 K": 185, "600 K": 198, "900 K": 202}, "gap_of_these_bands_eV": 1.48}, "ground_state": {"method": "r²SCAN", "program": "dft", "energy_above_hull_meV_per_atom": 11, "magnetic_order": "none"}, "notes_on_the_results": {"notes": ["The undoped crystal's own electrons and holes change the coefficient by 10 μV/K or more up to 10¹⁸ per cm³ at 900 K, and the second set's often at heavier doping and lower temperature too. Those values hang on the gap, and on giving electrons and holes the same relaxation time. r²SCAN usually makes a gap too narrow. HSE06 gives these bands a gap of 2.20 eV.", "The holes are so heavy that they may hop rather than move in bands, which the calculation assumes.", "The bands have a gap of 1.48 eV, against a gap of 1.48 eV without spin–orbit coupling.", "Within 0.3 eV of their top, the valence bands have maxima at the zone-boundary point k = (0.5, 0, 0) (one valley). Here k is in the reciprocal axes of the conventional cell. Valleys with a barrier of under 15 meV between them count as one. Where two bands cross, the interpolation can make the crossing look like a valley.", "The sums count the calculated bands' states within 1.2 eV of the band edges, with BoltzTraP2's limit on the Fermi function's argument (fd._FD_XMAX) set to 60. For the second set, our script finds the mean squared velocity at each energy in bins of 0.005 meV, on up to eight randomly shifted k-meshes.", "BoltzTraP2 interpolated the bands from 596 k-points that symmetry leaves distinct, and misses further points near the edges by about 1 meV. The crystal's lattice planes lie up to 8.0 Å apart, so each k-point near a band edge was put on a line of 16 across the zone, at right angles to those planes. As a check, the sums were repeated with lines of half as many, and with a Fourier series that is smoother from one line to the next, each time with other random shifts. That changes the given tables of Seebeck coefficients and conductivities by 1% or less, with a coefficient's size taken as at least 86 μV/K and at most 500.", "The undoped values hang on the gap, and the coefficient above all on the assumption that electrons and holes have the same relaxation time. At 900 K they hold only for a perfect crystal, since a real one's defects can outnumber so few carriers. At 300 and 600 K so few carriers cross the gap that they aren't given."]}, "run_times": {"this_property": ["r²SCAN+SOC single point with band energies, 2 runs (28 atoms, 36 k-points): 94 s (bands at 50 k-points) and 3.7 min (bands at 160 k-points) on 16 vCPUs (Intel Xeon).", "r²SCAN+SOC single point with band energies, 3 runs (28 atoms, 36 k-points, bands at 140 k-points): 2.8 to 8.1 min each on 16 vCPUs (Intel Xeon), summing to 14 min.", "BoltzTraP2, band interpolation and Boltzmann transport, 3 runs (28 atoms, 9 bands): from 10 s (300 irreducible k-points) to 13 s (596 irreducible k-points) on 4 vCPUs (AMD EPYC), summing to 35 s.", "BoltzTraP2, band interpolation and search for valleys (28 atoms, 9 bands, 182 irreducible k-points): 2 s on 4 vCPUs (AMD EPYC).", "Together these used 5.1 vCPU-hours."]}}